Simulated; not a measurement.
{"material": "amorphous SiO₂/largely crystalline HfO₂ with an oxide layer of 75% La and 25% Mg", "family": "dipole layers between amorphous silica and largely crystalline hafnia", "design": {"dopant": "La", "codopant": "Mg", "share": 25}, "added_cations_1e14_per_cm2": {"La": 5.44, "Mg": 1.81}, "method": "Learned potentials made this structure. NEP89 quenched the two films, and PET-MAD relaxed them, and then, with every mass set to 25 u, melted the middle of the stack at 5000 K, held it at 3200 K for 4.5 ps, cooled it to 1400 K in 9 ps and then to 100 K, and relaxed it. r²SCAN at 500 eV (PAW, Γ point, dipole correction) then relaxed it for up to 12 steps, towards 0.12 eV/Å. Atoms tagged 0 stayed where the potentials put them, and those tagged 2 moved as one body. The undoped stacks' and crystalline oxides' values were calculated beforehand in the DFT code, with the same PAW files. A threshold shift is the vacuum step of a blank, which is the same stack with a layer of HfO₂, less this stack's.", "check_against_measurements": "This method missed its check: for six elements, differences between mean shifts were 0.32 V off, where 0.25 was allowed and predicting no change gives 0.44. That supports a large change's direction, and not its size. The other quantities are unchecked.", "limits": "There is no silicon channel, gate metal or fixed charge, and the layer was put at the interface by hand. The potentials have no explicit long-range electrostatics. PET-MAD's energies favour large dipoles more than r²SCAN's do, so it probably exaggerates differences between layers. The slab's free faces can set its gap. The melt's height is fixed by an assumed volume for each oxide, which the added thickness mostly repeats.", "note": "This is one small glass. Its step scatters from glass to glass by 0.6 to 1.2 V, depending on the layer, so only the mean of many is a prediction. A state's shares are as the DFT code divides it among the atoms, and another division would give other shares.", "zero_of_the_shifts": "The blank only adds HfO₂ to HfO₂, which should shift nothing, yet its vacuum step lies 0.26 ± 0.05 V from that of the stack with no layer, for an unknown cause. So the zero of these shifts is unsure by about that much, and those from the blank were mostly more negative than the measured ones.", "threshold_shift_of_all_cells_V": {"mean": -0.544, "standard_error": 0.069, "cells": 126, "mean_from_the_stack_with_no_layer": -0.279}, "r2SCAN": {"vacuum_step_hafnia_less_silica_eV": -0.6, "slab_gap_eV": 3.97, "highest_filled_state_shares": {"O": 0.93, "Si": 0.0, "Hf": 0.03, "La": 0.04, "Mg": 0.0}, "lowest_empty_state_shares": {"O": 0.39, "Si": 0.0, "Hf": 0.61, "La": 0.0, "Mg": 0.0}, "threshold_shift_V": -1.261, "largest_force_left_eV_per_angstrom": 0.275, "dopants": {"La": {"effective_coordination_number": 4.51, "oxygen_bond_angstrom": 2.405, "share_of_its_oxygens_on_Si": 0.45, "share_of_its_oxygens_on_Hf": 0.68}, "Mg": {"effective_coordination_number": 4.62, "oxygen_bond_angstrom": 2.025, "share_of_its_oxygens_on_Si": 0.3, "share_of_its_oxygens_on_Hf": 0.8}}, "Si_O_Si_bridges": 42, "oxygens_on_one_Si": 12, "O_O_bonds": 0}, "structure_from_the_learned_potentials": {"cell_angstrom": [10.5, 10.5, 29.0], "elements": "O O O O Si O Si O O O O O Si O O Si Si Si O Si Si O O O Si O Si O O Si O O O Si O O O O O Si Si O O Si O O O O O Si Si O O O O O O Si Si O Si O O O Si Si O O Si O O Si O Hf Hf O O O O O O O O O O O O Hf O O Hf Hf O O O Hf Hf O O Hf O Hf Hf O Hf Hf Hf Hf O O Hf O Hf O O O O O O O O O O Hf O O O O Hf Hf Hf Hf O O O O Hf O Hf O O Hf O O La O La La O Mg O O La O O La O O O O La O Mg", "tags": "0100111100100001010001101111000100100000111011001000101111110001101011012121122222111221122212221112111211211122221211112111212221121222222121111111111111111111111", "positions_angstrom": [[7.958, 3.794, 7.586], [6.463, 8.558, 9.815], [5.118, 6.359, 5.286], [9.864, 5.05, 6.035], [3.04, 9.275, 9.617], [1.31, 3.003, 10.007], [2.164, 2.865, 11.422], [8.232, 9.204, 11.596], [9.252, 0.925, 7.737], [0.346, 1.408, 5.604], [3.784, 3.031, 11.132], [6.62, 9.999, 7.6], [1.799, 3.466, 8.548], [5.679, 4.941, 7.374], [5.818, 0.955, 5.426], [1.091, 7.056, 12.065], [1.825, 1.175, 6.282], [8.042, 8.443, 10.19], [1.164, 7.209, 6.492], [4.845, 2.131, 5.977], [5.746, 4.946, 5.742], [5.986, 3.72, 9.647], [7.626, 1.31, 12.55], [1.703, 10.051, 6.287], [1.245, 10.437, 12.102], [7.051, 5.123, 12.836], [4.388, 4.043, 10.029], [1.981, 1.44, 12.09], [5.318, 7.782, 7.615], [0.31, 5.913, 7.066], [3.46, 8.271, 5.941], [2.411, 8.735, 18.343], [8.858, 8.914, 8.766], [5.643, 9.071, 8.548], [3.775, 8.012, 10.335], [2.117, 8.838, 8.366], [7.311, 4.863, 5.277], [4.976, 3.59, 5.225], [1.847, 2.175, 7.57], [2.095, 8.552, 6.767], [9.742, 6.098, 9.734], [0.838, 8.657, 12.315], [7.763, 0.747, 9.881], [9.296, 1.217, 6.107], [9.582, 3.51, 13.815], [3.384, 3.931, 8.765], [4.357, 10.012, 8.866], [9.771, 6.56, 8.092], [9.443, 4.581, 10.085], [6.4, 3.652, 8.058], [5.002, 7.804, 6.015], [8.697, 2.614, 5.531], [0.612, 6.62, 10.571], [8.28, 0.032, 5.558], [2.141, 10.01, 10.708], [10.174, 0.433, 11.874], [5.082, 5.624, 14.565], [8.369, 0.005, 8.684], [8.666, 0.084, 12.411], [2.735, 6.828, 12.396], [6.719, 10.214, 5.962], [3.318, 1.574, 5.704], [5.481, 2.404, 7.487], [1.441, 10.439, 13.848], [2.23, 0.987, 14.892], [8.514, 4.124, 6.089], [1.653, 4.03, 12.386], [6.064, 8.851, 5.338], [4.089, 6.887, 11.434], [8.493, 6.93, 10.38], [1.253, 4.799, 7.799], [6.222, 6.277, 13.573], [6.273, 2.399, 21.951], [6.442, 0.541, 18.129], [7.737, 2.397, 23.344], [4.676, 9.895, 17.821], [7.165, 6.144, 18.846], [1.019, 5.9, 21.954], [1.02, 9.404, 21.951], [1.022, 2.403, 21.961], [8.995, 9.413, 21.753], [3.784, 7.653, 23.71], [5.04, 0.65, 20.077], [1.712, 0.444, 16.381], [7.057, 7.449, 14.382], [6.59, 4.145, 23.773], [3.747, 9.414, 21.754], [8.937, 2.302, 19.629], [10.352, 9.49, 18.156], [3.782, 4.151, 23.721], [5.16, 7.648, 22.244], [7.742, 5.896, 23.343], [7.423, 9.165, 18.308], [1.345, 7.652, 23.763], [8.998, 2.4, 21.762], [5.154, 0.65, 22.243], [6.424, 4.121, 18.392], [10.308, 4.125, 20.056], [4.547, 7.654, 20.008], [10.404, 0.653, 22.246], [1.935, 6.065, 18.66], [3.774, 5.896, 19.414], [3.723, 9.558, 19.608], [6.595, 7.648, 23.769], [0.6, 7.638, 17.767], [3.194, 9.384, 16.466], [7.742, 9.401, 23.34], [3.786, 2.323, 19.558], [9.425, 7.662, 16.479], [10.222, 0.667, 20.142], [2.492, 5.9, 23.34], [6.269, 9.399, 21.954], [2.49, 2.401, 23.348], [9.03, 4.152, 23.717], [4.77, 5.419, 17.757], [1.338, 0.65, 23.772], [7.722, 0.666, 19.785], [7.169, 4.53, 16.57], [2.47, 5.281, 15.189], [4.819, 4.178, 20.086], [9.029, 0.649, 23.718], [0.194, 4.128, 16.183], [5.108, 2.427, 18.019], [8.88, 5.753, 19.727], [6.587, 0.65, 23.769], [1.662, 8.015, 16.013], [3.78, 0.653, 23.717], [1.341, 4.154, 23.775], [10.407, 7.653, 22.241], [0.768, 4.222, 18.11], [8.967, 9.52, 19.594], [10.406, 4.149, 22.249], [9.849, 7.636, 20.04], [8.997, 5.902, 21.757], [9.034, 7.654, 23.71], [3.749, 5.898, 21.757], [2.491, 9.404, 23.338], [3.747, 2.405, 21.762], [5.154, 4.146, 22.248], [7.757, 3.983, 19.926], [6.271, 5.896, 21.958], [0.902, 4.352, 14.203], [2.62, 3.476, 18.37], [7.623, 2.354, 17.991], [10.235, 8.467, 14.565], [4.393, 5.527, 10.664], [8.299, 3.526, 11.781], [6.155, 9.907, 14.366], [6.799, 0.482, 16.143], [3.464, 6.815, 14.531], [4.444, 8.348, 15.336], [2.14, 2.593, 14.773], [7.161, 7.171, 16.797], [9.983, 5.833, 18.085], [5.27, 7.218, 12.495], [4.047, 3.946, 15.93], [2.531, 0.758, 19.418], [10.291, 2.365, 18.064], [0.38, 6.321, 13.342], [3.787, 0.449, 15.011], [8.705, 2.882, 15.901], [8.657, 10.016, 13.963], [0.904, 0.664, 18.304]]}, "structure_after_r2SCAN": {"cell_angstrom": [10.5, 10.5, 29.0], "elements": "O O O O Si O Si O O O O O Si O O Si Si Si O Si Si O O O Si O Si O O Si O O O Si O O O O O Si Si O O Si O O O O O Si Si O O O O O O Si Si O Si O O O Si Si O O Si O O Si O Hf Hf O O O O O O O O O O O O Hf O O Hf Hf O O O Hf Hf O O Hf O Hf Hf O Hf Hf Hf Hf O O Hf O Hf O O O O O O O O O O Hf O O O O Hf Hf Hf Hf O O O O Hf O Hf O O Hf O O La O La La O Mg O O La O O La O O O O La O Mg", "tags": "0100111100100001010001101111000100100000111011001000101111110001101011012121122222111221122212221112111211211122221211112111212221121222222121111111111111111111111", "positions_angstrom": [[7.958, 3.794, 7.586], [6.488, 8.561, 9.799], [5.118, 6.359, 5.286], [9.864, 5.05, 6.035], [3.095, 9.155, 9.589], [1.308, 2.987, 9.988], [2.227, 2.663, 11.328], [8.119, 9.101, 11.664], [9.252, 0.925, 7.737], [0.346, 1.408, 5.604], [3.85, 2.657, 10.932], [6.62, 9.999, 7.6], [1.799, 3.466, 8.548], [5.679, 4.941, 7.374], [5.818, 0.955, 5.426], [1.068, 6.874, 11.917], [1.825, 1.175, 6.282], [8.056, 8.392, 10.199], [1.164, 7.209, 6.492], [4.845, 2.131, 5.977], [5.746, 4.946, 5.742], [6.003, 3.657, 9.634], [7.616, 1.133, 12.629], [1.703, 10.051, 6.287], [1.166, 10.201, 11.981], [7.008, 4.941, 12.432], [4.382, 3.865, 9.996], [1.83, 1.262, 11.912], [5.318, 7.782, 7.615], [0.31, 5.913, 7.066], [3.46, 8.271, 5.941], [2.281, 8.19, 17.914], [8.858, 8.914, 8.766], [5.643, 9.071, 8.548], [3.856, 7.806, 10.088], [2.117, 8.838, 8.366], [7.311, 4.863, 5.277], [4.976, 3.59, 5.225], [1.847, 2.175, 7.57], [2.095, 8.552, 6.767], [9.741, 6.012, 9.68], [0.613, 8.418, 12.115], [7.762, 0.789, 9.875], [9.296, 1.217, 6.107], [9.609, 3.164, 13.275], [3.394, 3.894, 8.718], [4.357, 10.012, 8.866], [9.771, 6.56, 8.092], [9.378, 4.497, 9.901], [6.4, 3.652, 8.058], [5.002, 7.804, 6.015], [8.697, 2.614, 5.531], [0.675, 6.398, 10.415], [8.28, 0.032, 5.558], [2.264, 9.734, 10.791], [10.118, 0.228, 11.619], [4.954, 5.387, 14.087], [8.375, 0.009, 8.699], [8.721, -0.035, 12.419], [2.724, 6.793, 12.238], [6.719, 10.214, 5.962], [3.318, 1.574, 5.704], [5.481, 2.404, 7.487], [1.439, 10.124, 13.626], [2.263, 0.613, 14.64], [8.514, 4.124, 6.089], [2.035, 3.88, 12.338], [6.064, 8.851, 5.338], [4.073, 6.757, 11.289], [8.565, 6.902, 10.39], [1.253, 4.799, 7.799], [6.176, 6.044, 13.217], [6.276, 1.721, 21.439], [6.388, -0.054, 17.702], [7.74, 1.718, 22.832], [4.642, 9.176, 17.357], [7.24, 5.374, 18.097], [1.022, 5.221, 21.442], [1.023, 8.726, 21.439], [1.025, 1.724, 21.449], [8.998, 8.734, 21.241], [3.786, 6.975, 23.198], [5.058, -0.045, 19.584], [1.801, 0.031, 16.116], [7.059, 7.134, 14.101], [6.593, 3.466, 23.261], [3.75, 8.735, 21.242], [8.975, 1.667, 19.107], [10.249, 8.916, 17.629], [3.785, 3.473, 23.209], [5.162, 6.969, 21.732], [7.745, 5.218, 22.831], [7.275, 8.504, 18.005], [1.348, 6.974, 23.251], [9.001, 1.722, 21.25], [5.156, -0.029, 21.731], [6.41, 3.423, 17.818], [10.304, 3.504, 19.564], [4.517, 6.944, 19.464], [10.407, -0.026, 21.734], [1.91, 5.532, 18.169], [3.698, 5.142, 18.916], [3.706, 8.866, 19.133], [6.598, 6.969, 23.257], [0.501, 7.015, 17.343], [3.03, 8.866, 16.082], [7.745, 8.723, 22.828], [3.786, 1.67, 19.107], [9.201, 7.025, 16.212], [10.216, -0.017, 19.672], [2.495, 5.221, 22.828], [6.272, 8.72, 21.442], [2.493, 1.722, 22.836], [9.032, 3.473, 23.205], [4.773, 4.83, 17.266], [1.341, -0.029, 23.26], [7.729, 0.059, 19.285], [6.688, 3.466, 15.802], [2.374, 4.803, 15.092], [4.927, 3.491, 19.578], [9.032, -0.03, 23.206], [0.02, 3.378, 15.742], [5.075, 1.714, 17.542], [8.88, 5.078, 19.177], [6.59, -0.029, 23.257], [1.514, 7.516, 15.552], [3.783, -0.026, 23.205], [1.344, 3.475, 23.263], [10.41, 6.974, 21.729], [0.782, 3.574, 17.612], [8.933, 8.882, 19.111], [10.409, 3.471, 21.737], [9.852, 6.98, 19.483], [9.0, 5.224, 21.245], [9.037, 6.975, 23.198], [3.752, 5.219, 21.245], [2.494, 8.726, 22.826], [3.75, 1.726, 21.25], [5.157, 3.468, 21.736], [7.767, 3.322, 19.364], [6.274, 5.217, 21.446], [0.866, 3.948, 13.978], [2.654, 3.044, 18.201], [7.678, 1.687, 17.434], [9.739, 7.87, 14.295], [4.305, 5.29, 10.725], [8.204, 3.237, 11.427], [5.843, 9.452, 13.877], [6.705, -0.322, 15.727], [3.153, 6.403, 14.333], [4.324, 7.884, 14.948], [2.17, 2.202, 14.517], [6.644, 6.865, 16.519], [10.02, 5.138, 17.582], [5.346, 7.155, 12.208], [4.223, 3.476, 15.307], [2.549, 0.118, 19.013], [10.427, 1.709, 17.696], [0.412, 5.989, 13.12], [3.808, 0.044, 14.636], [8.56, 2.035, 15.168], [8.982, 10.032, 13.957], [0.9, -0.004, 17.954]]}, "run_times": ["melt and quench of 2 cells with the learned potential PET-MAD, 64 runs (163 atoms): 2,056 to 5,463 s each on 4 vCPUs (AMD EPYC, Intel Xeon).", "r²SCAN relaxation, 126 runs (163 atoms): 130 to 1,142 s each on 16 vCPUs (AMD EPYC, Intel Xeon).", "HSE06 single point, 4 runs (163 atoms): 418 to 1,018 s each on 16 vCPUs (AMD EPYC, Intel Xeon)."]}